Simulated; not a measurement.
{"formula": "GeNbS3", "space_group": "Pnma", "property": "relaxed structure and formation energy", "method": {"name": "r²SCAN+rVV10", "program": "dft", "known_error": "On crystals of molecules or chains in our tests, it missed measured formation enthalpies by 0.07 eV per atom and volumes by 3% on average. Its competing phases and elements may have used any of our builds. Put on one zero, their energies agreed within 0.13 meV per atom in nine of ten, but about one magnetic run in fifty ended in another state."}, "notes": ["A learned potential took the relaxation's first steps, and DFT finished it. No distortion of lower symmetry was looked for, except any that an order of spins or orbitals brings, so the crystal may be unstable against one.", "The hull is built from a list of measured and predicted phases of these elements, in the same method. Most of those were relaxed by a learned potential and then loosely by DFT, which in a few left the potential's cell as it was.", "In our tests the cohesive energies of 22 transition metals missed by 0.4 eV per atom on average, and a compound carries its elements' errors in proportion.", "The states at the Fermi level are averaged over about 0.1 eV.", "A label such as S1 counts that element's sites, in the structure's order.", "Our list of phases has no other structure of this formula, so none was compared."], "structure": {"cell": {"a": 12.05, "b": 3.415, "c": 10.79}, "sites": [["Ge", "4c", 0.1283, 0.25, 0.1181], ["Nb", "4c", 0.4603, 0.25, 0.8828], ["S", "4c", 0.0053, 0.25, 0.8491], ["S", "4c", 0.1842, 0.25, 0.3335], ["S", "4c", 0.3925, 0.25, 0.0949]], "relaxed_in": "r²SCAN+rVV10", "before_relaxation": {"source": "a calculated one from the Alexandria database", "space_group": "Pnma", "cell": {"a": 12.73, "b": 3.438, "c": 11.058}, "sites": [["Ge", "4c", 0.1243, 0.25, 0.1268], ["Nb", "4c", 0.462, 0.25, 0.8835], ["S", "4c", 0.0042, 0.25, 0.844], ["S", "4c", 0.1762, 0.25, 0.3374], ["S", "4c", 0.3971, 0.25, 0.0924]]}}, "values": {"formation_energy_eV_per_atom": -0.776, "energy_above_hull_meV_per_atom": 103, "cohesive_energy_eV_per_atom": 4.79, "band_gap_eV": 0.0, "states_at_fermi_level_per_eV_per_atom": 0.4, "unenhanced_sommerfeld_coefficient_mJ_per_K2_per_mol_of_atoms": 0.93, "density_g_per_cm3": 3.92, "volume_Å3_per_atom": 22.2, "magnetic_order": "none", "dimensions_of_bonding": 1, "is_polar": false, "nearest_neighbours_Å": {"Ge–S": 2.37, "Nb–S": 2.43}, "neighbours": {"Ge": "3 S (2 at 2.37 and 1 at 2.42 Å) [GeS₃ trigonal pyramid]", "Nb": "6 S at 2.43 to 2.56 Å and 2 Nb at 3.20 Å [NbS₆ octahedron, angles 86 to 99°]", "S1": "2 Ge at 2.37 Å and 1 Nb at 2.56 Å", "S2": "1 Ge at 2.42 Å and 2 Nb at 2.50 Å", "S3": "3 Nb (1 at 2.43 and 2 at 2.47 Å)"}, "shortest_distances_of_other_pairs_Å": {"Ge–Ge": 3.41, "Ge–Nb": 3.49}, "lowest_mixture_of_other_formulas": [{"formula": "GeNb3S6", "space_group": "P6_3/mcm", "share_of_atoms": 0.667, "formation_energy_eV_per_atom": -1.14, "structure_is_from": "the Materials Project"}, {"formula": "GeS2", "space_group": "I-42d", "share_of_atoms": 0.3, "formation_energy_eV_per_atom": -0.399, "structure_is_from": "the Materials Project"}, {"formula": "Ge", "share_of_atoms": 0.033}], "energy_above_that_mixture_meV_per_atom": 103}, "notes_on_the_results": {"notes": ["Through its 3 S, Ge shares edges with 2 Nb, and corners with 2 Ge (Ge–S–Ge 92°). Through its 6 S, Nb shares edges with 2 Ge and 4 Nb.", "The strongest bonds, judged by their lengths, form chains, and the shortest contact between those is Ge–S at 3.19 Å.", "The formation energy is relative to diamond Ge, bcc Nb and orthorhombic S₈.", "No lower state came from starting with parallel or opposed spins."]}, "run_times": {"relaxation_and_ground_state": ["The learned potential PET-MAD, first guess at the structure, which DFT may not use (20 atoms): 12 s on 4 vCPUs (AMD EPYC).", "r²SCAN+rVV10 single point (20 atoms, 24 k-points, spin-polarised): 30 s on 4 vCPUs (AMD EPYC).", "r²SCAN+rVV10 single point, 10 runs (light settings): from 8 s (20 atoms, 90 k-points) to 34 s (40 atoms, 54 k-points, spin-polarised) on 16 vCPUs (AMD EPYC), summing to 2.9 min.", "r²SCAN+rVV10 relaxation, 2 runs (20 atoms): 22 s (198 k-points, 4 steps) and 26 s (108 k-points, 9 steps) on 16 vCPUs (AMD EPYC).", "r²SCAN+rVV10 single point with band energies (20 atoms, 108 k-points, bands at 100 k-points): 20 s on 16 vCPUs (AMD EPYC).", "Together these used 67 vCPU-minutes."]}}